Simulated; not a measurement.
{"formula": "Fe4Ni", "space_group": "Fmmm", "property": "magnetocrystalline anisotropy and orbital moments", "method": {"name": "r²SCAN with spin–orbit coupling, in the projected form, by second variation, summed by tetrahedra", "program": "dft", "known_error": "On 20 ferromagnetic metals in our tests, given their measured structures and orders, it had the measured easy direction for 16 and the anisotropy constant within a factor of two for 10, but another order can reverse its sign. r²SCAN has no unique form for spins that can tilt. On 60 random magnets with small cells, in the DFT code but with smearing, older PAW data and coarser k-meshes, the spin–orbit part in its multicollinear form, which we trust less, differed from the projected form's by a median of 21%, and had the other sign for 6. In the projected form, second variation came within 10% of self-consistent runs for 56 of the 58 of those that had both."}, "notes": ["The anisotropy field is 2K/M, the magnetic hardness is √(K/μ₀M²), and the bound on the energy product is for a coercivity as large as that field.", "The anisotropy is for 0 K, and includes the dipolar energy. We haven't tested the orbital moments against measurements.", "An element's sites are numbered as they come in the structure.", "The remaining notes are on the crystal's structure and ground state.", "r²SCAN puts the magnetic metals Cr, Fe and Co too low in energy beside many of their compounds, so one that has been made can seem unstable, most of all where that element is among its competing phases.", "r²SCAN can give a metal moments that are too large, or that the real one lacks, and can choose the wrong order."], "structure": {"cell": {"a": 2.955, "b": 3.959, "c": 19.691}, "sites": [["Fe", "8i", 0, 0, 0.1991], ["Fe", "8i", 0, 0, 0.4024], ["Ni", "4a", 0, 0, 0]], "relaxed_in": "r²SCAN", "starting_structure": "a calculated one from the Alexandria database"}, "values": {"anisotropy_constant_MJ_per_m3": 0.74, "anisotropy_energy_meV_per_magnetic_atom": 0.053, "easy_axis": "b", "hard_axis": "c", "direction_is_clear_of_the_k_point_error": true, "anisotropy_field_T": 0.8, "magnetic_hardness_parameter": 0.42, "bound_on_the_energy_product_kJ_per_m3": 967, "spin_magnetisation_T": 2.32, "orbital_moments_μB": {"spins along b": {"Fe1": 0.048, "Fe2": 0.044, "Ni": 0.063}, "spins along a": {"Fe1": 0.05, "Fe2": 0.048, "Ni": 0.052}}}, "measured": ["Measured on Fe0.8Ni0.2 (alloy): saturation moment per atom 2.22 μB."], "ground_state": {"method": "r²SCAN", "program": "dft", "energy_above_hull_meV_per_atom": 36, "magnetic_order": "ferromagnetic"}, "notes_on_the_results": {"notes": ["Spin–orbit coupling is added to the collinear state by second variation. In r²SCAN the spin moments within atomic spheres are Fe1 2.79, Fe2 2.85, Ni 0.82 μB. The magnetic atoms are taken to be those of Fe1, Fe2 and Ni.", "The easiest direction is b. Spins along a cost 0.053 meV per magnetic atom more, and along c, the hardest, 0.074. The barrier between the first two is K = 0.74 MJ/m³, to within about 0.03 from the k-points and how they are summed.", "In meV per magnetic atom, the energy along a less that along b is made of +0.048 from spin–orbit coupling in second variation with smearing, +0.003 from removing the smearing and +0.001 from the dipolar fields between the atoms (without a sample's shape). Half the change in each element's spin–orbit energy is Fe +0.001, Ni +0.048. That splits what two elements cause together equally between them, and would add up to the first part if second order were exact.", "Orbital moments are means over a site's atoms, projected on orthogonalised (Löwdin) atomic orbitals, in second variation, and positive where parallel to the atom's spin.", "The dipolar part is summed over the spin density of the run without spin–orbit coupling. It leaves out each atom's field on itself, taking an atom to be all the points that lie nearest to it. With touching spheres as the atoms, it would be +0.002 meV per magnetic atom, in place of +0.001.", "In its projected form, r²SCAN sees the spin density only along the direction that is being tested, so a tilt of the spins away from that direction has no exchange field.", "The finest k-mesh has 5,400 points. The directions' energies are summed on it by tetrahedra, which have no smearing but converge more slowly with the k-mesh. The density, the spin and orbital moments and the elements' shares have a Gaussian smearing of 0.1 eV. The PAW data and the cutoff, of 561 eV, are the defaults of the DFT code."]}, "run_times": {"this_property": ["r²SCAN single point (5 atoms, 675 k-points, spin-polarised): 16 s on 4 vCPUs (Intel Xeon).", "NumPy and SciPy, dipolar sum over the spin density: 2 s on 4 vCPUs (Intel Xeon).", "r²SCAN single point with force-theorem magnetic anisotropy, continued from the converged state (5 atoms, 675 k-points, 5,400-point k-mesh for the non-self-consistent bands, spin-polarised): 2.2 min on 4 vCPUs (Intel Xeon).", "Together these used 9.9 vCPU-minutes."]}}